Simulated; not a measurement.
{"formula": "RbAcTa2O7", "space_group": "P4/mmm", "property": "effective masses", "method": {"name": "r²SCAN without spin–orbit coupling or phonons, as the bare bands' conductivity masses, averaged over each edge's carriers at 300 K", "program": "The DFT code and BoltzTraP2 26.3.1", "known_error": "In our tests against HSE06 with spin–orbit coupling, r²SCAN's mean masses were 8% off for the electrons of 12 semiconductors and 13% off for the holes of nine, which were mostly too light."}, "notes": ["A carrier's mass is the harmonic mean over directions.", "The distance to the next band is the least at one k-point, among the states within 0.1 eV of the edge.", "Spin–orbit coupling on its heavy atoms can change the masses markedly.", "Values are capped at 50 mₑ. A heavier mass is only rough, and the interpolation's noise can make it far too light.", "The remaining notes are on the crystal's structure and ground state.", "The gap in r²SCAN is typically 20 to 30% too narrow, by our tests."], "values": {"electron_mass_mₑ": 0.57, "electron_masses_by_direction_mₑ": {"in the ab plane": 0.38, "along c": "over 50"}, "electron_density_of_states_mass_mₑ": 1.5, "effective_density_of_conduction_states_at_300_K_per_cm3": 4.5e+19, "conduction_bottom_at": "Γ", "distance_to_the_next_conduction_band_eV": 0.03, "hole_mass_mₑ": 2.4, "hole_masses_by_direction_mₑ": {"in the ab plane": 1.6, "along c": "over 50"}, "hole_density_of_states_mass_mₑ": 5.3, "effective_density_of_valence_states_at_300_K_per_cm3": 3.1e+20, "valence_top_at": "M", "distance_to_the_next_valence_band_eV": 0.0}, "structure": {"cell": {"a": 3.898, "c": 11.342}, "sites": [["Rb", "1a", 0, 0, 0], ["Ac", "1b", 0, 0, 0.5], ["Ta", "2h", 0.5, 0.5, 0.2918], ["O", "1d", 0.5, 0.5, 0.5], ["O", "2h", 0.5, 0.5, 0.1351], ["O", "4i", 0, 0.5, 0.3286]], "relaxed_in": "r²SCAN", "starting_structure": "a calculated one from the Alexandria database"}, "ground_state": {"method": "r²SCAN", "program": "dft", "energy_above_hull_meV_per_atom": 6, "magnetic_order": "none"}, "notes_on_the_results": {"notes": ["Electrons, whose edge lies at Γ: 0.38 mₑ in the ab plane and over 31000 along c, with a harmonic mean of 0.57. Their density-of-states mass, with all bands and valleys, is 1.47 mₑ. At the edge's own wavevector, the next band lies 0.03 eV higher. Among the states within 0.1 eV of the edge, that vertical distance is no smaller.", "Holes, whose edge lies at M: 1.61 mₑ in the ab plane and over 150 along c, with a harmonic mean of 2.40. Their density-of-states mass, with all bands and valleys, is 5.31 mₑ. Two bands meet at the edge, to within 5 meV."]}, "run_times": {"this_property": ["r²SCAN single point with band energies, 2 runs (11 atoms, 50 k-points): 10 s (bands at 2 k-points) and 22 s (bands at 44 k-points) on 4 vCPUs (Intel Xeon).", "r²SCAN single point with band energies, 5 runs (11 atoms, 50 k-points): from 5 s (bands at 175 k-points) to 9 s (bands at 224 k-points) on 16 vCPUs (AMD EPYC), summing to 35 s.", "BoltzTraP2, band interpolation and Boltzmann transport (11 atoms, 5 bands, 636 irreducible k-points): 14 s on 4 vCPUs (Intel Xeon).", "Together these used 12 vCPU-minutes."]}}